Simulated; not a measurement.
{"material": "amorphous Si₆₄Mg₃₆ oxynitride with 29% N", "nominal_atomic_percent": {"Mg": 14.8, "N": 17.08, "O": 41.81, "Si": 26.31}, "how_its_cells_were_made": "The learned potential PET-MAD-S 1.6 cooled 6 melts of about 98 atoms (starting temperature 3800 to 4200 K) at 83 to 93 K/ps, with its pressure corrected to DFT's, to 45% of their starting temperature, and then to 300 K in a few ps. VASP, in r²SCAN+rVV10 without spin, then relaxed each glass's atoms and volume at 0 K. Springs kept the hot anions from pairing. So fast a quench leaves more disorder than a real glass has, and the composition may really crystallise or unmix.", "cell": "Number 4 of 6. One cell's values scatter about the glass's.", "atoms_in_the_cell": {"Mg": 14, "N": 16, "O": 40, "Si": 25}, "structure": {"method": "A learned potential's quench, last relaxed in r²SCAN+rVV10 by our DFT code.", "cubic_cell_side_angstrom": 10.398, "positions_angstrom": {"Mg": [[2.73, 4.19, 7.62], [8.25, 9.14, 3.63], [5.12, 9.65, 2.2], [8.15, 0.46, 1.26], [3.88, 2.38, 5.15], [0.41, 6.55, 7.94], [1.49, 6.7, 2.79], [0.01, 1.32, 10.1], [1.56, 4.84, 5.19], [3.94, 6.74, 7.88], [1.32, 8.24, 10.23], [7.56, 0.78, 6.98], [10.35, 9.56, 6.16], [4.91, 9.57, 5.6]], "N": [[1.48, 10.29, 9.89], [2.91, 6.84, 10.26], [0.9, 0.73, 7.12], [4.18, 3.67, 1.59], [8.36, 7.36, 4.72], [5.87, 0.13, 8.08], [3.94, 9.43, 0.61], [0.58, 5.45, 9.65], [2.06, 6.14, 6.72], [10.27, 2.8, 8.74], [5.45, 2.53, 3.74], [1.25, 8.49, 7.68], [5.71, 3.66, 9.56], [4.43, 2.49, 7.26], [8.56, 4.05, 0.09], [3.96, 1.62, 9.88]], "O": [[6.43, 0.55, 5.36], [9.05, 5.2, 7.96], [6.89, 5.96, 6.5], [7.03, 3.56, 7.22], [5.11, 7.41, 1.71], [1.32, 3.38, 6.5], [6.89, 1.77, 0.71], [3.78, 8.2, 6.54], [8.23, 6.58, 0.86], [3.33, 10.31, 8.29], [6.38, 8.38, 6.71], [7.33, 8.55, 9.25], [9.71, 8.22, 9.74], [0.37, 6.03, 4.21], [3.99, 9.32, 3.69], [4.6, 5.02, 7.51], [8.81, 9.59, 7.39], [5.45, 5.29, 3.43], [9.37, 10.38, 4.66], [8.86, 4.72, 5.42], [8.79, 0.31, 9.76], [3.22, 6.68, 3.51], [0.38, 7.56, 1.49], [5.72, 7.56, 4.42], [2.94, 4.13, 9.71], [8.56, 8.98, 1.73], [6.74, 4.21, 1.61], [0.3, 2.19, 3.98], [9.99, 1.15, 1.64], [1.62, 0.07, 3.11], [8.06, 2.12, 3.89], [6.77, 0.07, 2.88], [5.02, 7.85, 9.13], [1.86, 4.96, 1.65], [9.27, 2.09, 6.26], [2.75, 3.76, 3.97], [8.78, 5.14, 2.9], [1.67, 8.73, 5.05], [1.87, 2.36, 1.86], [3.23, 0.57, 5.32]], "Si": [[4.21, 3.22, 10.34], [9.29, 7.82, 0.93], [8.72, 9.34, 8.97], [7.03, 3.22, 0.16], [9.78, 4.3, 9.26], [0.81, 1.39, 2.64], [4.53, 1.12, 8.25], [7.98, 4.81, 6.77], [2.65, 3.69, 2.37], [6.89, 7.28, 5.57], [9.36, 1.61, 4.69], [6.61, 1.35, 3.95], [8.21, 5.08, 1.42], [1.63, 10.1, 8.15], [4.77, 6.77, 3.28], [3.13, 0.16, 10.12], [5.48, 3.72, 7.83], [2.62, 9.91, 4.27], [9.17, 5.91, 4.31], [2.22, 7.8, 6.39], [0.33, 2.28, 7.2], [5.46, 3.84, 2.72], [6.08, 8.88, 8.31], [2.05, 5.38, 0.02], [4.23, 7.8, 0.28]]}}, "density": {"method": "The volume that VASP's r²SCAN+rVV10 gave after the learned potential's quench.", "known_error": "It was 4% from the measured density (root mean square) in 45 oxide glasses and dense films.", "g_per_cm3": 2.82}, "thermal_conductivity": {"method": "Calculated by the harmonic theory of Allen and Feldman, in r²SCAN+rVV10 without spin, by our plane-wave PAW DFT code. That relaxed the cell's atoms again at its volume, to 0.003 eV/Å, and found its force constants by perturbation theory, at 500 eV and Γ. They were interpolated to 4×4×4 wavevectors, with the long-ranged forces of the Born charges. A mode's diffusivity sums its couplings to the others by the heat flux, and we gave that sum's delta function a Gaussian's standard deviation of 1.6 meV, which is four spacings of the lower half of the modes. The modes have Bose–Einstein statistics, and the structure is frozen at every temperature. Anharmonicity, the long free paths of sound waves, any electrons' heat and a film's interfaces are left out.", "known_error": "It usually reads low, and it failed its check on films. For about 55 bulk oxide glasses at room temperature, it gave a median 0.8 of the measured value, and 0.65 to 1.1 for eight in ten. About a quarter of those were measured as diffusivities, which we multiplied by our own heat capacities. For 19 oxide and nitride films the median was 0.8 too, but that range was 0.5 to 1.6, and it predicted the changes between one laboratory's films no better than assuming none. In–Zn and In–Ga–Zn oxides read 0.45 to 0.75, and no oxide of Hf or Zr could be checked. Other temperatures are nearly unchecked, and the cold values can be much lower still, as Si₃N₄'s was at 100 K.", "at_300_k_w_per_m_k": 1.22, "along_x_y_and_z_at_300_k_w_per_m_k": [1.24, 1.23, 1.2], "by_temperature_w_per_m_k": {"100 K": 0.53, "150 K": 0.799, "200 K": 0.99, "250 K": 1.13, "300 K": 1.22, "400 K": 1.35, "500 K": 1.43, "600 K": 1.48}}, "dielectric_response": {"method": "Perturbation theory in r²SCAN+rVV10 by our DFT code, on a shifted 2×2×2 mesh, with the ions' part from the harmonic modes at Γ. One soft mode can dominate that part in a cell.", "known_error": "These weren't themselves checked against measurements. In 356 oxide cells both constants were a median 2% above those of a method in VASP, whose static constant erred by about 25% against measured oxides. That one was 1.6 to 1.8 times too high for five of nine films with much La or Zr, and only 0.4 to 0.6 of the four highest measured constants, those of Nb₂O₅, SrTa₂O₆, LaLuO₃ and a bismuth borate.", "electronic_dielectric_constant": 2.94, "static_dielectric_constant": 7.44, "mean_born_charges_e": {"Mg": 2.04, "N": -2.16, "O": -1.82, "Si": 3.15}}, "run_times": ["r²SCAN+rVV10 relaxation, perturbation theory with a field and Allen–Feldman sums in our DFT code (95 atoms): 373 s on 16 vCPUs (AMD EPYC)."]}